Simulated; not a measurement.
{"formula": "LaNi4Cu", "space_group": "Cmmm", "property": "magnetocrystalline anisotropy and orbital moments", "method": {"name": "r²SCAN with spin–orbit coupling, in the projected form, by second variation, summed by tetrahedra, without the spins' canting", "program": "dft", "known_error": "On 20 ferromagnetic metals in our tests, given their measured structures and orders, it had the measured easy direction for 16 and the anisotropy constant within a factor of two for 10, but another order can reverse its sign. r²SCAN has no unique form for spins that can tilt. On 60 random magnets with small cells, in the DFT code but with smearing, older PAW data and coarser k-meshes, the spin–orbit part in its multicollinear form, which we trust less, differed from the projected form's by a median of 21%, and had the other sign for 6."}, "notes": ["The anisotropy is for 0 K, and includes the dipolar energy. We haven't tested the orbital moments against measurements.", "An element's sites are numbered as they come in the structure."], "caution": "The crystal's structure or ground state is in some doubt; see the notes after the results.", "values": {"anisotropy_constant_MJ_per_m3": 0.087, "anisotropy_energy_meV_per_magnetic_atom": 0.012, "easy_axis": "a", "direction_is_clear_of_the_k_point_error": true, "spin_magnetisation_T": 0.09, "orbital_moments_μB": {"spins along a": {"La": -0.003, "Ni1": 0.019, "Ni2": 0.013}, "spins along b": {"La": -0.002, "Ni1": 0.021, "Ni2": 0.018}}}, "structure": {"cell": {"a": 4.925, "b": 8.687, "c": 3.98}, "sites": [["La", "2a", 0, 0, 0], ["Ni", "4f", 0.25, 0.25, 0.5], ["Ni", "4i", 0, 0.3229, 0], ["Cu", "2c", 0.5, 0, 0.5]], "relaxed_in": "r²SCAN", "starting_structure": "a guess, made by putting other elements into another crystal's structure, and relaxing or resizing it with learned potentials"}, "ground_state": {"method": "r²SCAN", "program": "dft", "energy_above_hull_meV_per_atom": 11, "magnetic_order": "ferromagnetic", "kind_of_order_is_decided_in_this_method": false}, "notes_on_the_results": {"notes": ["Spin–orbit coupling is added to the collinear state by second variation. In r²SCAN the spin moments within atomic spheres are La −0.03, Ni1 0.24, Ni2 0.18 μB.", "The easiest direction is a. Spins along b cost 0.0115 meV per magnetic atom more, and along c, the hardest, 0.0117. The barrier between the first two is K = 0.087 MJ/m³, to within about 0.016 from the k-points and how they are summed.", "In meV per magnetic atom, the energy along b less that along a is made of +0.0071 from spin–orbit coupling in second variation with smearing, +0.0039 from removing the smearing and +0.0005 from the dipolar fields between the atoms (without a sample's shape). Half the change in each element's spin–orbit energy is La +0.0009, Ni +0.0084, Cu −0.0020. That splits what two elements cause together equally between them, and would add up to the first part if second order were exact. The shares leave out what removing the smearing adds, so they are at best a rough guide to which element causes the anisotropy.", "Orbital moments are means over a site's atoms, projected on orthogonalised (Löwdin) atomic orbitals, in second variation, and positive where parallel to the atom's spin.", "The anisotropy field 2|K|/M would be 2.39 T and the hardness 3.63, but no field, magnetic hardness or energy product is given as a value where μ₀M is under 0.2 T.", "The dipolar part is summed over the spin density of the run without spin–orbit coupling. It leaves out each atom's field on itself, taking an atom to be all the points that lie nearest to it.", "In its projected form, r²SCAN sees the spin density only along the direction that is being tested, so a tilt of the spins away from that direction has no exchange field. Symmetry lets the spins cant when they lie along some of these directions. The projected form leaves out the energy of that canting, which can exceed the whole anisotropy, and reverse its sign.", "The finest k-mesh has 4,096 points. The directions' energies are summed on it by tetrahedra, which have no smearing but converge more slowly with the k-mesh. The density, the spin and orbital moments and the elements' shares have a Gaussian smearing of 0.1 eV. The PAW data and the cutoff, of 528 eV, are the defaults of the DFT code.", "The remaining notes are on the crystal's structure and ground state.", "Another structure of this formula, one from the Materials Project in space group P-6m2, lies 9 meV per atom below the crystal.", "The magnetic order is undecided, since the lowest states are too close to rank with confidence. DFT often gives a metal weak moments that the real one lacks, so this one's may not be real."]}, "run_times": {"this_property": ["r²SCAN single point (6 atoms, 512 k-points, spin-polarised): 35 s on 4 vCPUs (Intel Xeon).", "NumPy and SciPy, dipolar sum over the spin density: 4 s on 4 vCPUs (Intel Xeon).", "r²SCAN single point with force-theorem magnetic anisotropy, continued from the converged state (6 atoms, 512 k-points, 4,096-point k-mesh for the non-self-consistent bands, spin-polarised): 4.5 min on 4 vCPUs (Intel Xeon).", "Together these used 21 vCPU-minutes."]}}